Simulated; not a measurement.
{"formula": "Ba6Bi2ON", "space_group": "Fm-3m", "property": "orbital make-up of the electronic states", "method": {"name": "r²SCAN+rVV10, with Löwdin's projections of the states", "program": "our DFT code", "known_error": "In our tests on 61 crystals, our DFT code and VASP agreed within 0.05 eV on a centre and 1 point on a share nine times in ten, but another choice of orbitals often changes a share by 10 to 60% of itself, and typically moves a centre by 0.1 eV, or by 0.3 for an early metal's d and 0.7 for a metal's p."}, "notes": ["Our DFT code projects the states on free atoms' orbitals, made orthogonal by Löwdin's method, and our own script averages over energy, so counts and shares are approximate.", "A shell's centre is the mean energy of the middle 80% of its filled states, over all its element's atoms, and its marks are the means around their 10% and 90% points. Its count includes its share of the bonds, so a formally empty shell has one too.", "What a shell has below the lowest energy that is counted, as in the 2s bands of N, O and F, is left out, so its count can be short.", "Energies are from the Fermi level, and states are counted down to −12 eV, or −17 for Ba 5p and Bi 6s. A shell may have gaps between its marks, so its centre is a mean and needn't be a level. Weight in a distant band can pull a mark far out, and the centre too.", "Densities of states are of both spins, and are converged to about 5%, except beside narrow peaks and in dips. Those at the Fermi level are averaged over about 0.1 eV, so beside a steep edge they take in its tail.", "The rest of the states lies in shells that aren't named, such as most elements' outer s, or in no orbital, as between the atoms. Most metals' empty p shells aren't projected on, so their neighbours' counts and shares take in part of that weight.", "The empty d shell of Ba is projected on for the shares, and not for the counts.", "The d shell of Ba is wide enough to take in part of the neighbours' states, so its weight at the Fermi level can be too high.", "These states are calculated without spin–orbit coupling, which would split Ba 5p and Bi 6p."], "structure": {"cell": {"a": 10.921}, "sites": [["Ba", "24e", 0.2514, 0, 0], ["Bi", "8c", 0.25, 0.25, 0.25], ["O", "4a", 0, 0, 0], ["N", "4b", 0.5, 0.5, 0.5]], "relaxed_in": "r²SCAN+rVV10", "starting_structure": "a calculated one from the Alexandria database"}, "values": {"filled_shells": {"Ba 5p": {"electrons_per_atom": 5.9, "centre_eV": -14.56, "lower_mark_eV": -15.2, "upper_mark_eV": -13.8}, "Bi 6s": {"electrons_per_atom": 1.8, "centre_eV": -10.93, "lower_mark_eV": -11.1, "upper_mark_eV": -10.9}, "Bi 6p": {"electrons_per_atom": 4.7, "centre_eV": -2.5, "lower_mark_eV": -3.1, "upper_mark_eV": -2.1}, "O 2p": {"electrons_per_atom": 5.3, "centre_eV": -4.14, "lower_mark_eV": -4.3, "upper_mark_eV": -3.3}, "N 2p": {"electrons_per_atom": 4.8, "centre_eV": -2.14, "lower_mark_eV": -2.9, "upper_mark_eV": -2.0}}, "states_at_the_fermi_level_per_eV_per_atom": 0.34, "mean_states_per_eV_per_atom_in_ranges_from_the_fermi_level": {"−1.5 to 0 eV": 0.067, "−0.3 to 0 eV": 0.24, "0 to 0.3 eV": 0.48, "0 to 1.5 eV": 0.9}, "shares_at_the_fermi_level_percent": {"Ba 5d": 90, "Bi 6p": 3, "Bi 6s": 1, "the rest": 6}, "states_at_the_fermi_level_per_eV_per_atom_of_its_element": {"Ba 5d": 0.52, "Bi 6s": 0.009, "Bi 6p": 0.053, "O 2p": 0.009, "N 2p": 0.011}}, "ground_state": {"method": "r²SCAN+rVV10", "program": "our DFT code", "energy_above_hull_meV_per_atom": 18, "magnetic_order": "none"}, "notes_on_the_results": {"notes": ["Within 1.5 eV of the Fermi level the density of states, per eV and atom and averaged over about 0.1 eV, is highest (1.38) at the upper end of that range. Unaveraged, it is under 0.002, as in a gap or a very light band, from about −1.54 to −0.74 eV."]}, "run_times": {"this_property": ["Our DFT code, r²SCAN+rVV10 single point with density of states, 2 runs (10 atoms, 6×6×6 k-mesh, 11×11×11 k-mesh for the density of states): 12 to 24 s each on 16 vCPUs.", "Of these, the runs added for the analysis of the shells (methods run: r²SCAN+rVV10) used 3.2 vCPU-minutes.", "Of these, the runs added for the analysis of the Fermi level (methods run: r²SCAN+rVV10) used 6.4 vCPU-minutes.", "A calculation may also rest on runs that weren't added for it."]}}